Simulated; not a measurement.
{"guest": "Rh", "face": "TiSi(210)", "about": "Rh in place of Si, from the face inwards. That bears on whether it gathers at the face of a growing film of TiSi, or is buried in it. The face was cut from the crystal with a = 6.52, b = 3.63, c = 4.99 Å, with Si and Ti outermost.", "method": "Plane-wave PAW DFT in VASP 6.6.1, with its usual datasets at 450 eV. rev-vdW-DF2 made the structures, from the proposals of the learned potential PET-MAD. RPBE, BEEF-vdW and r²SCAN+rVV10 are single points on those, with all lengths scaled to each one's own lattice. The face is an ideal one, in a small cell with no other defect, and energies are electronic unless they say otherwise. The slab is Ti40Si40, 10.6 Å thick with its lowest 24 atoms held, in a cell of 0.97 nm² by 24 Å. Its k-mesh is 2×2 shifted for structures and 3×4 shifted for energies, which are extrapolated from a Gaussian smearing of 0.2 eV, and have a dipole correction. The slab's runs have no spin, and each state was tested for a magnet from one start in rev-vdW-DF2. Against rev-vdW-DF2's, lengths are +1.0% in RPBE, +0.1% in BEEF-vdW, -0.2% in r²SCAN+rVV10. The guest is counted from solid Rh, and the atom that it replaces from solid Si, which needn't be in equilibrium with this compound.", "search": "One Si atom was replaced in each of 4 of its planes. At each site, PET-MAD relaxed 32 starts up to 1.5 Å off the site, and DFT the lowest one or two that stayed within 2.4 Å of it and left the other atoms on theirs. Any structure in which whole planes of the film had slid was set aside, even if lower, since these values are for the unfaulted film. The guest may be lower between the atoms, on top of the face, or where a neighbour has filled the site, none of which is sought here, and nor is any barrier.", "known_errors": ["Our check against measurements, mostly quoted ones, had only lone atoms in pure metals, with no halogen and only two on a lattice site. It added the interstitials' zero-point energies. For the deepest H's energy against the enthalpy of solution in the bulk, in 14 cases (H), rev-vdW-DF2 was off by a mean 0.11 eV (24% of their mean size), and by 21% in the changes between them, which met our mark. The first figure is 42% in RPBE, 52% in BEEF-vdW and 23% in r²SCAN+rVV10. For the face's state against the deepest, beside the enthalpy of segregation, in 15 cases (C, S, Si and H), rev-vdW-DF2 was off by a mean 0.29 eV (23% of their mean size), and by 56% in the changes between them, which missed our mark. The first figure is 25% in RPBE, 25% in BEEF-vdW and 30% in r²SCAN+rVV10. Those on a lattice site were off by 0.70 eV (50%) and 0.75 eV (79%), against measurements that we had marked beforehand as weak.", "In random samples, the differences between a case's states and tops moved by a mean 0.01 eV (1% of their mean size) and at most 0.10 eV, in 174 cases, with two more k-points each way in rev-vdW-DF2. Lone atoms' formation energies then moved by a mean 0.01 eV (1% of their mean size) and at most 0.14 eV, in 171 cases. The Bader charges' grid wasn't tested.", "Our DFT code, a second code with its own datasets, differed on the energies between states and tops by a mean 0.02 eV (1% of their mean size) and at most 0.14 eV, in 122 cases, and in r²SCAN+rVV10 by a mean 0.02 eV (1% of their mean size) and at most 0.15 eV, in 122 cases. It didn't repeat the formation energies.", "On lattice sites, a larger slab moved those differences in rev-vdW-DF2 by a mean 0.11 eV (13% of their mean size) and at most 0.53 eV, in 18 cases, and the formation energies by a mean 0.09 eV (5% of their mean size) and at most 0.59 eV, in 20 cases.", "Between the atoms, a larger slab moved those differences in rev-vdW-DF2 by a mean 0.08 eV (4% of their mean size) and at most 0.37 eV, in 9 cases, and the formation energies by a mean 0.05 eV (4% of their mean size) and at most 0.20 eV, in 9 cases.", "With three times the starts, on the same potential, 1 of 119 states and 1 of 15 tops were new or over 0.05 eV lower."], "sites": [{"site_under_the_outermost_atoms_Å": 0.0, "the_guest_lies": "in the site", "formation_energy_eV": {"rev-vdW-DF2": 1.06, "RPBE": 0.94, "BEEF-vdW": 0.94, "r²SCAN+rVV10": 1.25, "range": "0.31 eV, 30% of their mean size", "signs": "agree"}, "energy_over_that_at_5.0_Å_eV": {"rev-vdW-DF2": 0.1, "RPBE": 0.09, "BEEF-vdW": -0.11, "r²SCAN+rVV10": 0.27, "range": "0.38 eV, 267% of their mean size", "signs": "differ"}, "in_rev-vdW-DF2": {"move_off_the_site_Å": 0.14, "height_over_the_clean_face's_outermost_atoms_Å": 0.14, "nearest_neighbours_Å": {"Si": [2.47], "Ti": [2.49, 2.56, 2.61, 2.73, 2.85]}, "bader_charge_e": -1.26, "largest_move_of_a_film_atom_Å": 0.1, "it_and_its_neighbours_Å": "Rh 0.00 0.00 0.14; Si 0.91 2.13 -0.70; Ti -2.22 -0.98 -0.45; Ti 0.56 -2.30 -0.83; Ti 2.54 0.08 -0.44; Ti 0.05 0.14 -2.59; Ti -1.66 2.09 -0.86"}}, {"site_under_the_outermost_atoms_Å": 0.7, "the_guest_lies": "in the site", "formation_energy_eV": {"rev-vdW-DF2": 0.7, "RPBE": 0.64, "BEEF-vdW": 0.76, "r²SCAN+rVV10": 0.79, "range": "0.15 eV, 21% of their mean size", "signs": "agree"}, "energy_over_that_at_5.0_Å_eV": {"rev-vdW-DF2": -0.26, "RPBE": -0.21, "BEEF-vdW": -0.29, "r²SCAN+rVV10": -0.2, "range": "0.09 eV, 37% of their mean size", "signs": "agree"}, "in_rev-vdW-DF2": {"move_off_the_site_Å": 0.12, "height_over_the_clean_face's_outermost_atoms_Å": -0.77, "nearest_neighbours_Å": {"Ti": [2.43, 2.55, 2.57, 2.63, 2.7, 2.87], "Si": [2.44, 2.46]}, "bader_charge_e": -1.52, "largest_move_of_a_film_atom_Å": 0.09, "it_and_its_neighbours_Å": "Rh 0.00 0.00 -0.77; Ti 1.58 -1.81 -0.41; Si -2.26 0.46 0.03; Si 0.22 1.66 -2.58; Ti -1.54 -2.04 -0.79; Ti 2.27 1.20 -0.82; Ti -0.67 2.52 -0.41; Ti 0.89 -0.86 -3.17; Ti -2.09 0.47 -2.68"}}, {"site_under_the_outermost_atoms_Å": 3.4, "the_guest_lies": "in the site", "formation_energy_eV": {"rev-vdW-DF2": 0.86, "RPBE": 0.77, "BEEF-vdW": 0.98, "r²SCAN+rVV10": 0.89, "range": "0.21 eV, 24% of their mean size", "signs": "agree"}, "energy_over_that_at_5.0_Å_eV": {"rev-vdW-DF2": -0.09, "RPBE": -0.08, "BEEF-vdW": -0.07, "r²SCAN+rVV10": -0.1, "range": "0.03 eV, of values near zero", "signs": "agree"}, "in_rev-vdW-DF2": {"move_off_the_site_Å": 0.07, "height_over_the_clean_face's_outermost_atoms_Å": -3.34, "nearest_neighbours_Å": {"Si": [2.39, 2.41], "Ti": [2.5, 2.53, 2.58, 2.58, 2.63, 2.8, 2.82]}, "bader_charge_e": -1.7, "largest_move_of_a_film_atom_Å": 0.08, "it_and_its_neighbours_Å": "Rh 0.00 0.00 -3.34; Si -0.86 -2.08 -2.55; Si 1.58 -0.88 -4.94; Ti 0.01 -0.13 -0.84; Ti -0.54 2.37 -2.67; Ti -2.57 -0.07 -3.09; Ti -0.08 1.17 -5.65; Ti 2.40 1.05 -3.14; Ti -0.74 -2.01 -5.14; Ti 1.75 -2.10 -2.65"}}, {"site_under_the_outermost_atoms_Å": 5.0, "the_guest_lies": "in the site", "formation_energy_eV": {"rev-vdW-DF2": 0.95, "RPBE": 0.85, "BEEF-vdW": 1.04, "r²SCAN+rVV10": 0.99, "range": "0.19 eV, 20% of their mean size", "signs": "agree"}, "in_rev-vdW-DF2": {"move_off_the_site_Å": 0.14, "height_over_the_clean_face's_outermost_atoms_Å": -4.85, "nearest_neighbours_Å": {"Si": [2.4, 2.4], "Ti": [2.54, 2.56, 2.57, 2.66, 2.67, 2.73, 2.81]}, "bader_charge_e": -1.64, "largest_move_of_a_film_atom_Å": 0.12, "it_and_its_neighbours_Å": "Rh 0.00 0.00 -4.85; Si 2.15 -0.58 -5.74; Si -0.25 -1.83 -3.33; Ti -1.65 1.78 -5.60; Ti 1.54 2.02 -5.18; Ti -0.98 0.70 -2.58; Ti -2.29 -1.31 -5.11; Ti 0.09 -0.11 -7.52; Ti 2.00 -0.58 -3.10; Ti 0.61 -2.64 -5.60"}}], "run_times": ["rev-vdW-DF2 single points on a crystal at several volumes in VASP, 3 runs (1 to 8 atoms): 361 to 549 s each on 16 vCPUs (AMD EPYC, Intel Xeon).", "RPBE single points on a crystal at several volumes in VASP, 3 runs (1 to 8 atoms): 23 to 211 s each on 16 vCPUs (AMD EPYC, Intel Xeon).", "BEEF-vdW single points on a crystal at several volumes in VASP, 3 runs (1 to 8 atoms): 242 to 566 s each on 16 vCPUs (AMD EPYC, Intel Xeon).", "r²SCAN+rVV10 single points on a crystal at several volumes in VASP, 3 runs (1 to 8 atoms): 82 to 863 s each on 16 vCPUs (AMD EPYC).", "a search with the learned potential PET-MAD, 5 runs (80 atoms): 50 to 87 s each on 16 vCPUs (AMD EPYC).", "rev-vdW-DF2 relaxation of a slab in VASP, with the learned potential PET-MAD choosing the steps, 6 runs (80 atoms): 735 to 1,375 s each on 16 vCPUs (AMD EPYC, Intel Xeon).", "rev-vdW-DF2 single point on a slab in VASP, with Bader's charges by critic2, 5 runs (80 atoms): 1,074 to 4,116 s each on 16 vCPUs (AMD EPYC).", "RPBE, BEEF-vdW and r²SCAN+rVV10 single points on a slab in VASP, 5 runs (80 atoms): 5,725 to 11,022 s each on 16 vCPUs (AMD EPYC, Intel Xeon).", "rev-vdW-DF2 test for spin in VASP, 5 runs (80 atoms): 1,394 to 8,650 s each on 16 vCPUs (AMD EPYC, Intel Xeon)."]}